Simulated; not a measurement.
{"formula": "Mg3PdCu", "space_group": "Cmcm", "property": "Bader charges", "method": {"name": "r²SCAN, with Bader's analysis of the density", "program": "our DFT code", "known_error": "In our tests on over 100 crystals, our DFT code's and VASP's mean charges of an element differed by 0.01 e in the median, and by about 0.3 e at most, in perchlorates, where our DFT code's match a calculation with all the electrons."}, "notes": ["Sites are numbered by element in the order of the structure's list, and are given only where an element's atoms differ by 0.05 e or more.", "A Bader charge is not an oxidation state: in a salt it's usually smaller, and in an alloy it also counts how the atoms share the space.", "Our own script averages the atoms' charges, and gives any maximum of the density on a bond between two like atoms of a non-metal or metalloid to those atoms.", "Electrons between the atoms, as in an electride, count as an atom's unless the density has a maximum there."], "values": {"mean_charges_e": {"Mg": 1.4, "Pd": -2.64, "Cu": -1.57}, "charges_of_unlike_sites_e": {"Mg1": 1.38, "Mg2": 1.57, "Mg3": 1.25}, "mean_basin_volumes_Å3": {"Mg": 7.6, "Pd": 35.2, "Cu": 26.1}}, "structure": {"cell": {"a": 4.48, "b": 16.773, "c": 4.48}, "sites": [["Mg", "4c", 0, 0.0658, 0.25], ["Mg", "4c", 0, 0.2497, 0.25], ["Mg", "4c", 0, 0.433, 0.25], ["Pd", "4c", 0, 0.8442, 0.25], ["Cu", "4c", 0, 0.6584, 0.25]], "relaxed_in": "r²SCAN", "starting_structure": "a calculated one from the Alexandria database"}, "ground_state": {"method": "r²SCAN", "program": "our DFT code", "energy_above_hull_meV_per_atom": 38, "magnetic_order": "none"}, "run_times": {"this_property": ["Our DFT code, r²SCAN single point with Bader charges (10 atoms, 512 k-points): 30 s on 4 vCPUs (AMD EPYC)."]}}